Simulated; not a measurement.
{"formula": "Bi3SeBr7", "space_group": "P3m1", "property": "relaxed structure and formation energy", "method": {"name": "r²SCAN+rVV10", "program": "dft", "known_error": "On layered crystals in our tests, it missed measured formation enthalpies by 0.08 eV per atom and volumes by 1.9% on average. Its competing phases and elements may have used any of our builds. Put on one zero, their energies agreed within 0.13 meV per atom in nine of ten, but about one magnetic run in fifty ended in another state."}, "notes": ["The values with spin–orbit coupling rest on a further run, with no atom moved. All the others leave it out. In our tests on four compounds of Pb, formation energies lay 0.12 eV per atom below measured enthalpies on average without the coupling, and 0.03 below with it.", "The hull is built from a list of measured and predicted phases of these elements, in the same method. Most of those were relaxed by a learned potential and then loosely by DFT, which in a few left the potential's cell as it was.", "Without spin–orbit coupling, which lowers free atoms of Tl, Pb, Bi and Po, the cohesive energy is too high.", "A label such as Br1 counts that element's sites, in the structure's order.", "The formation energy is relative to rhombohedral Bi, trigonal Se and solid Br₂.", "Without spin–orbit coupling, the gap in r²SCAN+rVV10 of a compound of Pb, Bi or Po can be far wider than the real one, as it is in PbTe and Bi₂Te₃.", "With spin–orbit coupling a gap in r²SCAN+rVV10 is usually too narrow, so it needn't be nearer the real one than the gap without."], "values": {"formation_energy_eV_per_atom": -0.758, "energy_above_hull_meV_per_atom": 6, "cohesive_energy_eV_per_atom": 2.64, "band_gap_eV": 2.48, "gap_is_direct": false, "least_direct_gap_eV": 2.66, "density_g_per_cm3": 5.64, "volume_Å3_per_atom": 33.89, "magnetic_order": "none", "formation_energy_with_spin_orbit_eV_per_atom": -0.665, "band_gap_with_spin_orbit_eV": 1.74, "least_direct_gap_with_spin_orbit_eV": 1.88, "dimensions_of_bonding": 2, "is_polar": true, "nearest_neighbours_Å": {"Bi–Se": 2.82, "Bi–Br": 2.88}, "neighbours": {"Bi": "1 Se at 2.82 Å and 5 Br (2 at 2.88, 2 at 2.89 and 1 at 3.05 Å) [BiSeBr₅ octahedron]", "Se": "3 Bi at 2.82 Å", "Br1": "3 Bi at 3.05 Å", "Br2": "2 Bi at 2.89 Å (94° apart)", "Br3": "2 Bi at 2.88 Å (88° apart)"}, "shortest_distances_of_other_pairs_Å": {"Bi–Bi": 3.99}, "lowest_mixture_of_other_formulas": [{"formula": "BiBr3", "space_group": "C2/m", "share_of_atoms": 0.727, "formation_energy_eV_per_atom": -0.814, "structure_is_from": "the Materials Project"}, {"formula": "BiSeBr", "space_group": "Pnma", "share_of_atoms": 0.273, "formation_energy_eV_per_atom": -0.633, "structure_is_from": "the Materials Project"}], "energy_above_that_mixture_meV_per_atom": 6}, "structure": {"cell": {"a": 8.219, "c": 6.372}, "sites": [["Bi", "3d", 0.1618, 0.8382, 0], ["Se", "1a", 0, 0, 0.2548], ["Br", "1b", "1/3", "2/3", 0.7138], ["Br", "3d", 0.5015, 0.4985, 0.249], ["Br", "3d", 0.8341, 0.1659, 0.7344]], "relaxed_in": "r²SCAN+rVV10", "before_relaxation": {"source": "a calculated one, made by putting other elements into a structure from the Materials Project or the Crystallography Open Database and relaxing it with the learned potential PET-OMat", "space_group": "P3m1", "cell": {"a": 8.409, "c": 7.325}, "sites": [["Bi", "3d", 0.1612, 0.8388, 0], ["Se", "1a", 0, 0, 0.2229], ["Br", "1b", "1/3", "2/3", 0.7521], ["Br", "3d", 0.4968, 0.5032, 0.2175], ["Br", "3d", 0.838, 0.162, 0.7685]]}}, "notes_on_the_results": {"notes": ["DFT reaches this structure both by itself and after a learned potential has taken the relaxation's first steps. No distortion of lower symmetry was looked for, except any that an order of spins or orbitals brings, so the crystal may be unstable against one.", "Through its 1 Se and 5 Br, Bi shares edges with 4 Bi.", "The strongest bonds, judged by their lengths, form layers, and the shortest contact between those is Br–Br at 3.81 Å.", "Another structure of this formula, one built by analogy in space group Cm, is level with the crystal, and has nearly the same volume.", "No moments survive from a start with parallel spins.", "The band gap is indirect, from H to A. The least direct gap lies at A."]}, "run_times": {"relaxation_and_ground_state": ["The learned potential PET-MAD, first guess at the structure, which DFT may not use (11 atoms): 11 s on 4 vCPUs (AMD EPYC).", "r²SCAN+rVV10 single point, 2 runs (11 atoms): 6 s (18 k-points) and 33 s (36 k-points, spin-polarised) on 4 vCPUs (Intel Xeon).", "r²SCAN+rVV10 single point (11 atoms, 36 k-points, spin-polarised): 6 s on 16 vCPUs (AMD EPYC).", "r²SCAN+rVV10 relaxation, 3 runs (11 atoms): from 15 s (18 k-points, 6 steps) to 47 s (36 k-points, 8 steps) on 4 vCPUs (Intel Xeon), summing to 81 s.", "r²SCAN+rVV10 relaxation (11 atoms, 150 k-points, 2 steps): 7 s on 16 vCPUs (AMD EPYC).", "r²SCAN+rVV10 single point with band energies, 2 runs (11 atoms, 36 k-points): 16 s (bands at 33 k-points) and 19 s (bands at 58 k-points) on 4 vCPUs.", "r²SCAN+rVV10+SOC single point with band energies (11 atoms, 18 k-points, bands at 10 k-points): 61 s on 4 vCPUs (Intel Xeon Platinum 8488C).", "r²SCAN+rVV10+SOC single point with band energies (11 atoms, 18 k-points, with a search for the band edges over many further k-points): 15 s on 16 vCPUs (AMD EPYC).", "Together these used 23 vCPU-minutes."]}}